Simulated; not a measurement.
{"formula": "MgPt3In5", "space_group": "C2/c", "property": "plasma frequency and Fermi velocity", "method": {"name": "r²SCAN", "program": "The DFT code and BoltzTraP2 26.3.1", "known_error": "In our tests on 28 metals, its plasma frequencies missed the measured ones by 13% in the median and were mostly too high, most of all in the magnets Fe and FeSn, at 1.7 and 2.6 times the measured."}, "notes": ["The sums over the Fermi surface are at 300 K, without spin–orbit coupling. The plasma frequency is Drude's, unscreened. All electrons are taken to have one mean free path λ, which isn't calculated. Correlations that make electrons heavier are left out."], "caution": "Some of these results are doubtful; see the notes after them.", "structure": {"cell": {"a": 14.252, "b": 6.388, "c": 9.019, "beta": 108.45}, "sites": [["Mg", "4e", 0, 0.2516, 0.25], ["Pt", "4a", 0, 0, 0], ["Pt", "8f", 0.1671, 0.4995, 0.8335], ["In", "4e", 0, 0.7498, 0.25], ["In", "8f", 0.165, 0.25, 0.5803], ["In", "8f", 0.1649, 0.2516, 0.0845]], "relaxed_in": "r²SCAN", "starting_structure": "a calculated one from the Alexandria database"}, "values": {"plasma_frequency_eV": 5.88, "rms_fermi_velocity_1e5_m_per_s": 8.63, "resistivity_times_mean_free_path_1e-16_ohm_m2": 13.1, "lowest_plasma_frequency_eV": 5.65, "highest_plasma_frequency_eV": 6.16, "resistivity_times_mean_free_path_along_best_axis_1e-16_ohm_m2": 12.0, "resistivity_times_mean_free_path_along_worst_axis_1e-16_ohm_m2": 14.1}, "ground_state": {"method": "r²SCAN", "program": "dft", "energy_above_hull_meV_per_atom": 0, "magnetic_order": "none"}, "notes_on_the_results": {"notes": ["The plasma frequency is 6.16 eV along b, 5.83 at 5° from c and 5.65 at 5° from the normal to the bc plane, with a root mean square of 5.88. On their own k-mesh, these sums have 0.38 states per eV and atom at the Fermi level.", "The resistivity times λ is 12.0 × 10⁻¹⁶ Ω m² along b, 13.3 at 6° from c and 14.1 at 6° from the normal to the bc plane, with a harmonic mean of 13.1.", "A check of the slopes at some points suggests that the interpolation makes the plasma frequency about 5% too low."]}, "run_times": {"this_property": ["r²SCAN single point with band energies, 27 runs (18 atoms, 135 k-points): from 27 s (bands at 58 k-points) to 3.1 min (bands at 869 k-points) on 16 vCPUs, summing to 37 min.", "BoltzTraP2, band interpolation and Boltzmann transport, 4 runs (18 atoms): from 4 s (8 bands, 58 irreducible k-points) to 13 s (9 bands, 1,171 irreducible k-points) on 4 vCPUs (Intel Xeon), summing to 38 s.", "BoltzTraP2, band interpolation and Boltzmann transport, 2 runs (18 atoms): 40 s (10 bands, 3,644 irreducible k-points) and 4.7 min (9 bands, 10,432 irreducible k-points) on 32 vCPUs (Intel Xeon).", "Together these used 13 vCPU-hours."]}}